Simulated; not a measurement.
{"material": "amorphous Hf₃₈Ba₃₇Zr₂₅ oxide", "nominal_atomic_percent": {"Ba": 14.07, "Hf": 14.45, "O": 61.98, "Zr": 9.51}, "how_its_cells_were_made": "The learned potential PET-MAD-S 1.6 cooled 6 melts of about 100 atoms (starting temperature 4400 to 4500 K) at 98 to 99 K/ps, with its pressure corrected to DFT's, to 45% of their starting temperature, and then to 300 K in a few ps. VASP, in r²SCAN+rVV10 without spin, then relaxed each glass's atoms and volume at 0 K. Springs kept the hot anions from pairing. So fast a quench leaves more disorder than a real glass has, and the composition may really crystallise or unmix.", "cell": "Number 1 of 6. One cell's values scatter about the glass's.", "atoms_in_the_cell": {"Ba": 14, "Hf": 14, "O": 62, "Zr": 10}, "structure": {"method": "A learned potential's quench, last relaxed in r²SCAN+rVV10 by our DFT code.", "cubic_cell_side_angstrom": 11.606, "positions_angstrom": {"Ba": [[4.61, 8.57, 7.13], [4.5, 6.63, 0.61], [6.41, 5.49, 9.55], [0.84, 3.04, 6.23], [2.17, 11.29, 0.22], [10.45, 5.66, 9.84], [8.4, 9.66, 4.03], [2.68, 6.68, 4.41], [3.83, 9.49, 2.5], [6.36, 10.33, 10.8], [9.15, 1.85, 9.48], [11.54, 7.69, 6.58], [3.77, 0.47, 5.35], [11.38, 7.84, 2.08]], "Hf": [[1.23, 2.89, 10.47], [8.41, 4.35, 6.8], [2.27, 8.41, 10.06], [9.25, 0.21, 1.21], [8.82, 1.66, 4.92], [10.58, 3.16, 1.27], [2.56, 5.45, 8.89], [4.52, 2.38, 0.67], [9.97, 10.85, 7.22], [6.62, 0.71, 7.16], [7.98, 7.51, 6.86], [1.74, 4.91, 1.42], [8.06, 6.92, 0.83], [4.0, 3.58, 3.42]], "O": [[9.77, 0.04, 5.33], [4.99, 7.37, 3.2], [2.38, 9.9, 8.83], [10.87, 10.12, 8.97], [5.36, 10.9, 3.66], [5.83, 0.92, 9.14], [8.02, 2.34, 6.76], [5.89, 2.7, 2.41], [3.83, 4.19, 1.41], [2.19, 4.4, 3.35], [1.18, 6.94, 8.91], [8.33, 7.4, 2.75], [3.18, 5.65, 6.87], [5.21, 2.28, 7.0], [9.59, 7.78, 11.33], [0.45, 10.39, 6.64], [9.0, 11.18, 10.91], [9.45, 6.19, 7.25], [10.94, 3.35, 10.85], [5.16, 4.93, 4.51], [6.93, 0.91, 4.99], [2.16, 6.81, 1.81], [6.66, 5.54, 1.86], [8.77, 2.23, 0.54], [7.48, 10.86, 1.66], [11.33, 5.15, 1.5], [6.53, 5.13, 6.97], [8.23, 11.42, 7.94], [3.75, 6.95, 9.6], [0.82, 0.91, 10.12], [1.24, 3.84, 8.69], [10.33, 10.13, 1.27], [2.08, 4.87, 10.93], [8.51, 1.18, 3.0], [1.44, 11.12, 2.68], [6.83, 7.87, 8.33], [8.6, 4.21, 8.74], [5.99, 3.28, 11.3], [9.24, 9.01, 6.6], [11.05, 1.16, 1.59], [9.9, 3.45, 5.51], [5.1, 0.49, 0.97], [2.65, 1.11, 7.86], [3.27, 2.06, 10.7], [6.64, 7.83, 11.58], [11.05, 0.98, 7.71], [9.04, 4.11, 2.35], [0.7, 9.03, 11.2], [3.56, 9.13, 11.41], [11.06, 9.14, 4.21], [5.41, 10.83, 6.85], [3.25, 1.8, 2.65], [2.46, 9.36, 4.83], [4.22, 4.05, 8.66], [8.27, 5.16, 11.46], [1.13, 1.0, 4.78], [6.79, 7.83, 5.31], [11.5, 6.07, 4.52], [3.47, 3.1, 5.31], [8.29, 5.4, 4.84], [11.29, 3.06, 3.33], [1.23, 2.85, 1.0]], "Zr": [[6.62, 6.4, 3.79], [6.39, 0.59, 2.74], [1.13, 1.58, 2.85], [4.69, 4.26, 6.5], [1.06, 11.49, 8.35], [0.82, 10.46, 4.59], [7.41, 3.75, 1.12], [4.22, 1.98, 8.81], [10.35, 9.59, 10.89], [10.14, 4.8, 3.96]]}}, "density": {"method": "The volume that VASP's r²SCAN+rVV10 gave after the learned potential's quench.", "known_error": "It was 4% from the measured density (root mean square) in 45 oxide glasses and dense films.", "g_per_cm3": 6.72}, "thermal_conductivity": {"method": "Calculated by the harmonic theory of Allen and Feldman, in r²SCAN+rVV10 without spin, by our plane-wave PAW DFT code. That relaxed the cell's atoms again at its volume, to 0.003 eV/Å, and found its force constants by perturbation theory, at 500 eV and Γ. They were interpolated to 4×4×4 wavevectors, with the long-ranged forces of the Born charges. A mode's diffusivity sums its couplings to the others by the heat flux, and we gave that sum's delta function a Gaussian's standard deviation of 0.92 meV, which is four spacings of the lower half of the modes. The modes have Bose–Einstein statistics, and the structure is frozen at every temperature. Anharmonicity, the long free paths of sound waves, any electrons' heat and a film's interfaces are left out.", "known_error": "It usually reads low, and it failed its check on films. For about 55 bulk oxide glasses at room temperature, it gave a median 0.8 of the measured value, and 0.65 to 1.1 for eight in ten. About a quarter of those were measured as diffusivities, which we multiplied by our own heat capacities. For 19 oxide and nitride films the median was 0.8 too, but that range was 0.5 to 1.6, and it predicted the changes between one laboratory's films no better than assuming none. In–Zn and In–Ga–Zn oxides read 0.45 to 0.75, and no oxide of Hf or Zr could be checked. Other temperatures are nearly unchecked, and the cold values can be much lower still, as Si₃N₄'s was at 100 K.", "cautions": ["Some of these results are doubtful; see the notes after them."], "at_300_k_w_per_m_k": 0.612, "along_x_y_and_z_at_300_k_w_per_m_k": [0.614, 0.595, 0.625], "by_temperature_w_per_m_k": {"100 K": 0.346, "150 K": 0.451, "200 K": 0.525, "250 K": 0.576, "300 K": 0.612, "400 K": 0.655, "500 K": 0.678, "600 K": 0.692}, "notes_on_the_results": {"cautions": ["In this cell, some interpolated modes away from Γ are imaginary, and are left out."]}}, "dielectric_response": {"method": "Perturbation theory in r²SCAN+rVV10 by our DFT code, on a shifted 2×2×2 mesh, with the ions' part from the harmonic modes at Γ. One soft mode can dominate that part in a cell.", "known_error": "These weren't themselves checked against measurements. In 356 oxide cells both constants were a median 2% above those of a method in VASP, whose static constant erred by about 25% against measured oxides. That one was 1.6 to 1.8 times too high for five of nine films with much La or Zr, and only 0.4 to 0.6 of the four highest measured constants, those of Nb₂O₅, SrTa₂O₆, LaLuO₃ and a bismuth borate.", "electronic_dielectric_constant": 3.92, "static_dielectric_constant": 19.0, "mean_born_charges_e": {"Ba": 2.8, "Hf": 4.54, "O": -2.43, "Zr": 4.82}}, "run_times": ["r²SCAN+rVV10 relaxation, perturbation theory with a field and Allen–Feldman sums in our DFT code (100 atoms): 773 s on 16 vCPUs (AMD EPYC)."]}